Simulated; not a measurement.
{"formula": "Ti4AlGe7", "space_group": "I-4m2", "property": "relaxed structure and formation energy", "method": {"name": "r²SCAN", "program": "dft", "known_error": "On alloys and other crystals with few anions or none in our tests, it missed measured formation enthalpies by 0.05 eV per atom and volumes by 1.5% on average. Its competing phases and elements may have used any of our builds. Put on one zero, their energies agreed within 0.13 meV per atom in nine of ten, but about one magnetic run in fifty ended in another state."}, "notes": ["A learned potential took the relaxation's first steps, and DFT finished it. No distortion of lower symmetry was looked for, except any that an order of spins or orbitals brings, so the crystal may be unstable against one.", "The hull is built from a list of measured and predicted phases of these elements, in the same method. Most of those were relaxed by a learned potential and then loosely by DFT, which in a few left the potential's cell as it was.", "In our tests the cohesive energies of 22 transition metals missed by 0.4 eV per atom on average, and a compound carries its elements' errors in proportion.", "The states at the Fermi level are averaged over about 0.1 eV.", "A label such as Ti1 counts that element's sites, in the structure's order.", "The formation energy is relative to ω-Ti (lower in r²SCAN than its usual form), fcc Al and diamond Ge.", "Our list of phases has no other structure of this formula, so none was compared.", "The relaxed crystal is itself among the listed phases, one from the Materials Project."], "values": {"formation_energy_eV_per_atom": -0.448, "energy_above_hull_meV_per_atom": 9, "cohesive_energy_eV_per_atom": 4.57, "band_gap_eV": 0.0, "states_at_fermi_level_per_eV_per_atom": 0.22, "unenhanced_sommerfeld_coefficient_mJ_per_K2_per_mol_of_atoms": 0.52, "density_g_per_cm3": 6.32, "volume_Å3_per_atom": 15.91, "magnetic_order": "none", "dimensions_of_bonding": 3, "is_polar": false, "nearest_neighbours_Å": {"Ge–Ge": 2.58, "Al–Ge": 2.59, "Ti–Ge": 2.63}, "neighbours": {"Ti1": "10 Ge (4 at 2.68, 4 at 2.76 and 2 at 3.08 Å) and 2 Ti at 3.45 Å", "Ti2": "8 Ge (4 at 2.63, 2 at 2.80 and 2 at 2.91 Å), 2 Al at 2.80 Å and 2 Ti at 3.45 Å", "Al": "8 Ge (4 at 2.59 and 4 at 3.15 Å) and 4 Ti at 2.80 Å [distorted cuboctahedron]", "Ge1": "4 Al at 2.59 Å and 4 Ti at 2.80 Å", "Ge2 and Ge3": "4 Ge at 2.59 Å and 4 Ti at 2.76 Å", "Ge4": "2 Ge at 2.58 Å and 6 Ti (4 at 2.68 and 2 at 2.91 Å)", "Ge5": "2 Ge at 2.58 Å, 6 Ti (4 at 2.63 and 2 at 3.08 Å) and 2 Al at 3.15 Å"}, "shortest_distances_of_other_pairs_Å": {"Al–Al": 3.67}, "lowest_mixture_of_other_formulas": [{"formula": "Ti2AlGe3", "space_group": "Amm2", "share_of_atoms": 0.5, "formation_energy_eV_per_atom": -0.473, "structure_is_from": "the Materials Project"}, {"formula": "Ti5Ge4", "space_group": "Pnma", "share_of_atoms": 0.3, "formation_energy_eV_per_atom": -0.737, "structure_is_from": "the Materials Project"}, {"formula": "Ge", "share_of_atoms": 0.2}], "energy_above_that_mixture_meV_per_atom": 9}, "structure": {"cell": {"a": 3.668, "c": 28.391}, "sites": [["Ti", "4e", 0, 0, 0.1774], ["Ti", "4f", 0, 0.5, 0.0746], ["Al", "2a", 0, 0, 0], ["Ge", "2b", 0, 0, 0.5], ["Ge", "2c", 0, 0.5, 0.25], ["Ge", "2d", 0, 0.5, 0.75], ["Ge", "4e", 0, 0, 0.3458], ["Ge", "4f", 0, 0.5, 0.5902]], "relaxed_in": "r²SCAN", "before_relaxation": {"source": "a calculated one from the Materials Project", "space_group": "I-4m2", "cell": {"a": 3.699, "c": 28.35}, "sites": [["Ti", "4e", 0, 0, 0.1771], ["Ti", "4f", 0, 0.5, 0.0753], ["Al", "2a", 0, 0, 0], ["Ge", "2b", 0, 0, 0.5], ["Ge", "2c", 0, 0.5, 0.25], ["Ge", "2d", 0, 0.5, 0.75], ["Ge", "4e", 0, 0, 0.3436], ["Ge", "4f", 0, 0.5, 0.5912]]}}, "notes_on_the_results": {"notes": ["No lower state came from starting with parallel spins."]}, "run_times": {"relaxation_and_ground_state": ["r²SCAN single point, 5 runs (12 atoms): from 10 s (200 k-points, light settings) to 23 s (200 k-points, spin-polarised, light settings) on 4 vCPUs, summing to 99 s.", "r²SCAN relaxation (12 atoms, 200 k-points, 6 steps): 56 s on 4 vCPUs (Intel Xeon Platinum 8375C).", "r²SCAN single point with band energies (12 atoms, 256 k-points, bands at 151 k-points): 18 s on 16 vCPUs (AMD EPYC).", "Together these used 15 vCPU-minutes."]}}